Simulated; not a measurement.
{"formula": "Rb3VS4", "space_group": "Pnma", "property": "relaxed structure and formation energy", "method": {"name": "r²SCAN+rVV10", "program": "dft", "known_error": "On compounds with a large volume per atom in our tests, it missed measured formation enthalpies by 0.06 eV per atom and volumes by 1.7% on average. Its competing phases and elements may have used one too. Put on one zero, their energies agreed within 0.13 meV per atom in nine of ten, but about one magnetic run in fifty ended in another state."}, "notes": ["A learned potential took the relaxation's first steps, and DFT finished it. No distortion of lower symmetry was looked for, except any that an order of spins or orbitals brings, so the crystal may be unstable against one.", "The hull is built from a list of measured and predicted phases of these elements, in the same method. Most of those were relaxed by a learned potential and then loosely by DFT, which in a few left the potential's cell as it was.", "In our tests the cohesive energies of 22 transition metals missed by 0.4 eV per atom on average, and a compound carries its elements' errors in proportion.", "A label such as Rb1 counts that element's sites, in the structure's order.", "The formation energy is relative to bcc Rb, bcc V and orthorhombic S₈.", "Our list of phases has no other structure of this formula, so none was compared.", "The gap in r²SCAN+rVV10 is typically 20 to 30% too narrow, by our tests."], "structure": {"cell": {"a": 9.376, "b": 10.86, "c": 9.349}, "sites": [["Rb", "4c", 0.1463, 0.25, 0.0904], ["Rb", "8d", 0.0462, 0.5412, 0.2922], ["V", "4c", 0.2194, 0.25, 0.518], ["S", "4c", 0.0065, 0.25, 0.4298], ["S", "4c", 0.2056, 0.25, 0.7469], ["S", "8d", 0.1707, 0.5865, 0.9512]], "relaxed_in": "r²SCAN+rVV10", "before_relaxation": {"source": "a measured one from the Crystallography Open Database", "space_group": "Pnma", "cell": {"a": 9.396, "b": 10.889, "c": 9.364}, "sites": [["Rb", "4c", 0.1472, 0.25, 0.0896], ["Rb", "8d", 0.0465, 0.5423, 0.2925], ["V", "4c", 0.2198, 0.25, 0.5171], ["S", "4c", 0.0068, 0.25, 0.4285], ["S", "4c", 0.2054, 0.25, 0.746], ["S", "8d", 0.1705, 0.5865, 0.9502]]}}, "values": {"formation_energy_eV_per_atom": -1.405, "energy_above_hull_meV_per_atom": 0, "cohesive_energy_eV_per_atom": 3.87, "band_gap_eV": 1.97, "gap_is_direct": true, "least_direct_gap_eV": 1.97, "density_g_per_cm3": 3.04, "volume_Å3_per_atom": 29.75, "magnetic_order": "none", "dimensions_of_bonding": 3, "is_polar": false, "nearest_neighbours_Å": {"V–S": 2.14, "Rb–S": 3.26}, "neighbours": {"Rb1": "7 S at 3.26 to 3.89 Å and 2 Rb at 3.80 Å [2 more S at 4.18 Å]", "Rb2": "7 S at 3.28 to 3.48 Å", "V": "4 S (1 at 2.14, 2 at 2.15 and 1 at 2.16 Å) [VS₄ tetrahedron]", "S1": "1 V at 2.16 Å and 6 Rb (1 at 3.38, 3 at 3.43 and 2 at 3.48 Å)", "S2": "1 V at 2.14 Å and 5 Rb (1 at 3.26, 2 at 3.28 and 2 at 3.29 Å)", "S3": "1 V at 2.15 Å and 5 Rb at 3.34 to 3.89 Å"}, "shortest_distances_of_other_pairs_Å": {"Rb–V": 3.81}, "lowest_mixture_of_other_formulas": [{"formula": "Rb2VS3", "space_group": "P-1", "share_of_atoms": 0.75, "formation_energy_eV_per_atom": -1.394, "structure_is_by_analogy": true}, {"formula": "Rb2S2", "space_group": "P-62m", "share_of_atoms": 0.25, "formation_energy_eV_per_atom": -1.103, "structure_is_from": "the Materials Project"}], "energy_above_that_mixture_meV_per_atom": -84}, "measured": ["Measured at 153 K: a = 9.396 Å, b = 10.889 Å and c = 9.364 Å (Zeitschrift für Kristallographie - New Crystal Structures 216, 489, 2001; COD 8101142). The relaxed volume is 0.6% smaller. In the measured cell, the relaxed fractional coordinates put every atom within 0.02 Å of its measured place.", "Measured: volume 29.94 Å³/atom (153 K, diffraction)."], "notes_on_the_results": {"notes": ["The relaxed crystal is itself among the listed phases, one from the Materials Project, and the Materials Project or the COD lists a sample in its space group.", "No moments survive from a start with parallel spins.", "The band gap is direct, at Γ."]}, "run_times": {"relaxation_and_ground_state": ["The learned potential PET-OMat, first guess at the structure, which DFT may not use (32 atoms): 10 s on 4 vCPUs (AMD EPYC).", "r²SCAN+rVV10 single point, 2 runs (32 atoms): 18 s (12 k-points, spin-polarised) and 21 s (54 k-points) on 16 vCPUs (AMD EPYC).", "r²SCAN+rVV10 relaxation (32 atoms, 12 k-points, 6 steps): 28 s on 16 vCPUs (AMD EPYC).", "r²SCAN+rVV10 single point with band energies, 2 runs (32 atoms, 3×3×3 k-mesh): 15 s (bands at 4 k-points) and 41 s (bands at 47 k-points) on 16 vCPUs (AMD EPYC).", "Together these used 33 vCPU-minutes."]}}